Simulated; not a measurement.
{"formula": "C7H6CoN4", "space_group": "C2/c", "property": "orbital make-up of the electronic states", "method": {"name": "r²SCAN+rVV10, with Löwdin's projections of the states", "program": "our DFT code", "known_error": "In our tests on 61 crystals, our DFT code and VASP agreed within 0.05 eV on a centre and 1 point on a share nine times in ten, but another choice of orbitals often changes a share by 10 to 60% of itself, and typically moves a centre by 0.1 eV, or by 0.3 for an early metal's d and 0.7 for a metal's p."}, "notes": ["Our DFT code projects the states on free atoms' orbitals, made orthogonal by Löwdin's method, and our own script averages over energy, so counts and shares are approximate.", "A shell's centre is the mean energy of the middle 80% of its filled states, over all its element's atoms, and its marks are the means around their 10% and 90% points. Its count includes its share of the bonds, so a formally empty shell has one too.", "Energies are from the valence-band top, and states are counted down to −12 eV. A shell may have gaps between its marks, so its centre is a mean and needn't be a level. Weight in a distant band can pull a mark far out, and the centre too.", "The shares of the highest filled and the lowest empty state are means over any states that are degenerate with them. Those within 0.3 eV can differ, since a flatter band nearby can outweigh that state.", "The rest of the states lies in shells that aren't named, such as most elements' outer s, or in no orbital, as between the atoms. Most metals' empty p shells aren't projected on, so their neighbours' counts and shares take in part of that weight.", "The remaining notes are on the crystal's structure and ground state.", "Without a U, the gap in r²SCAN+rVV10 of a compound with moments on an open d shell can be several times too narrow.", "r²SCAN+rVV10 can choose the wrong magnetic order, or give one to a crystal that really has none."], "caution": "Some of these results are doubtful; see the notes after them.", "values": {"filled_shells": {"Co 3d": {"electrons_per_atom": 7.3, "centre_eV": -2.1, "lower_mark_eV": -5.2, "upper_mark_eV": -0.3}, "C 2p": {"electrons_per_atom": 2.8, "centre_eV": -5.35, "lower_mark_eV": -10.0, "upper_mark_eV": -1.3}, "N 2p": {"electrons_per_atom": 3.4, "centre_eV": -5.03, "lower_mark_eV": -9.4, "upper_mark_eV": -1.3}, "H 1s": {"electrons_per_atom": 0.7, "centre_eV": -6.74, "lower_mark_eV": -10.1, "upper_mark_eV": -4.0}}, "shares_within_0.3_eV_of_the_valence_band_top_percent": {"Co 3d": 66, "C 2p": 22, "N 2p": 11, "the rest": 1}, "shares_within_0.3_eV_of_the_conduction_band_bottom_percent": {"Co 3d": 76, "N 2p": 8, "C 2p": 7, "the rest": 9}, "shares_of_the_highest_filled_state_percent": {"Co 3d": 60, "C 2p": 25, "N 2p": 13, "the rest": 1}, "shares_of_the_lowest_empty_state_percent": {"Co 3d": 71, "C 2p": 10, "N 2p": 8, "the rest": 10}}, "structure": {"cell": {"a": 9.562, "b": 14.054, "c": 6.977, "beta": 117.82}, "sites": [["Co", "4e", 0, 0.0191, 0.25], ["C", "4e", 0, 0.7175, 0.25], ["C", "8f", 0.1463, 0.3415, 0.8224], ["C", "8f", 0.2139, 0.4027, -0.0003], ["C", "8f", 0.2458, 0.3492, 0.7279], ["N", "8f", 0.1347, 0.0902, 0.1579], ["N", "8f", 0.1553, 0.0569, 0.9901], ["H", "8f", 0.0114, 0.2357, 0.8819], ["H", "8f", 0.1761, 0.4198, 0.1197], ["H", "8f", 0.2363, 0.3161, 0.5826]], "relaxed_in": "r²SCAN+rVV10", "starting_structure": "a measured one from the Crystallography Open Database"}, "ground_state": {"method": "r²SCAN+rVV10", "program": "our DFT code", "energy_above_hull_meV_per_atom": 230, "magnetic_order": "antiferromagnetic"}, "notes_on_the_results": {"notes": ["What a shell has below the lowest energy that is counted, as in the 2s bands of N, O and F, is left out, so its count can be short. That limit may run through a band here, so the marks and centres of C 2p and H 1s may depend on it."]}, "run_times": {"this_property": ["Our DFT code, r²SCAN+rVV10 single point with density of states (36 atoms, 4×4×4 k-mesh, 576-point k-mesh for the density of states, spin-polarised): 3.7 min on 16 vCPUs (AMD EPYC)."]}}